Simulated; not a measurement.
{"formula": "Rb6OBr4", "space_group": "R-3c", "property": "band gap", "method": {"name": "HSE06, without phonons or spin–orbit coupling, but for the values that name the coupling", "program": "dft", "known_error": "In our tests on 150 semiconductors to which it gave 1 to 4 eV, HSE06 missed the measured gap by 0.3 eV on average, and was up to about 1 eV too narrow in ionic ones."}, "structure": {"cell": {"a": 12.864, "c": 16.465}, "sites": [["Rb", "36f", 0.0253, 0.1823, 0.4041], ["O", "6b", 0, 0, 0], ["Br", "6a", 0, 0, 0.25], ["Br", "18e", 0.3711, 0, 0.25]], "relaxed_in": "r²SCAN+rVV10", "starting_structure": "a measured one from the Crystallography Open Database"}, "values": {"band_gap_eV": 2.86, "gap_type": "direct", "valence_top_at": "Γ", "conduction_bottom_at": "Γ", "least_direct_gap_eV": 2.86, "band_gap_with_spin_orbit_eV": 2.86}, "ground_state": {"method": "r²SCAN+rVV10", "program": "dft", "energy_above_hull_meV_per_atom": 0, "band_gap_eV": 1.98, "magnetic_order": "none"}, "notes_on_the_results": {"notes": ["Spin–orbit coupling doesn't change the gap in r²SCAN on this structure, and so is taken not to change HSE06's."]}, "run_times": {"this_property": ["HSE06 single point with band energies (22 atoms, 3×3×3 k-mesh, bands at 3 k-points): 22 s on 32 vCPUs (AMD EPYC).", "r²SCAN single point, 2 runs (22 atoms): 16 s (3×3×3 k-mesh) and 22 s (54 k-points) on 4 vCPUs (AMD EPYC).", "r²SCAN single point with band energies (22 atoms, 3×3×3 k-mesh, bands at 24 k-points): 13 s on 16 vCPUs (AMD EPYC).", "r²SCAN single point with band energies (22 atoms, 3×3×3 k-mesh, bands at 3 k-points): 19 s on 4 vCPUs (AMD EPYC).", "r²SCAN+SOC single point with band energies (22 atoms, 3×3×3 k-mesh, with a search for the band edges over many further k-points): 25 s on 16 vCPUs (AMD EPYC).", "Together these used 26 vCPU-minutes.", "Of these, the runs added for a study of the band edges with spin–orbit coupling (methods run: r²SCAN, r²SCAN+SOC) used 14 vCPU-minutes.", "A calculation may also rest on runs that weren't added for it."]}}